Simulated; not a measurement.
{"formula": "ScGa3N4", "space_group": "Cm", "property": "electric field gradients and quadrupole couplings", "method": {"name": "r²SCAN", "program": "dft", "known_error": "In our tests on 74 crystals, 83 quadrupole couplings of various elements lay typically 10% from the measured ones, and within 25% four times in five, though small ones can be far off."}, "notes": ["The gradients are for atoms at rest. Vzz is the tensor's principal value of largest size. A coupling is the size of eQVzz/h, for the isotope's tabulated quadrupole moment Q (Stone, IAEA, INDC(NDS)-0833, 2021). A site's number counts its element's sites in the structure's order.", "The remaining notes are on the crystal's structure and ground state.", "The gap in r²SCAN is typically 20 to 30% too narrow, by our tests."], "caution": "Some of these results are doubtful; see the notes after them.", "structure": {"cell": {"a": 11.922, "b": 3.263, "c": 5.664, "beta": 118.33}, "sites": [["Sc", "2a", 0, 0, 0], ["Ga", "2a", 0.2433, 0, 0.9038], ["Ga", "2a", 0.4974, 0, 0.4916], ["Ga", "2a", 0.7493, 0, 0.4161], ["N", "2a", 0.057, 0, 0.7067], ["N", "2a", 0.3067, 0, 0.3015], ["N", "2a", 0.5645, 0, 0.242], ["N", "2a", 0.8014, 0, 0.8011]], "relaxed_in": "r²SCAN", "starting_structure": "an ordered model of a disordered alloy, made by putting other elements into a structure from the Materials Project or the Crystallography Open Database and relaxing it with the learned potential PET-OMat"}, "values": {"sites": {"Sc": {"Vzz_1e21_V_per_m2": 1.51, "asymmetry": 0.98, "isotope": "45Sc", "quadrupole_coupling_size_MHz": 8.03, "highest_NQR_line_MHz": 1.54}, "Ga1": {"Vzz_1e21_V_per_m2": 1.54, "asymmetry": 0.03, "Vzz_axis": "at 82° to its shortest bond (to N)", "isotope": "69Ga", "quadrupole_coupling_size_MHz": 6.36, "highest_NQR_line_MHz": 3.18}, "Ga2": {"Vzz_1e21_V_per_m2": 2.5, "asymmetry": 0.02, "Vzz_axis": "at 86° to its shortest bond (to N)", "isotope": "69Ga", "quadrupole_coupling_size_MHz": 10.3, "highest_NQR_line_MHz": 5.17}, "Ga3": {"Vzz_1e21_V_per_m2": -1.13, "asymmetry": 0.32, "Vzz_axis": "at 61° to its shortest bond (to N)", "isotope": "69Ga", "quadrupole_coupling_size_MHz": 4.66, "highest_NQR_line_MHz": 2.37}, "N1": {"Vzz_1e21_V_per_m2": -4.62, "asymmetry": 0.07, "isotope": "14N", "quadrupole_coupling_size_MHz": 2.29, "highest_NQR_line_MHz": 1.75}, "N2": {"Vzz_1e21_V_per_m2": 0.32, "asymmetry": 0.75, "isotope": "14N", "quadrupole_coupling_size_MHz": 0.158, "highest_NQR_line_MHz": 0.148}, "N3": {"Vzz_1e21_V_per_m2": 4.14, "asymmetry": 0.94, "isotope": "14N", "quadrupole_coupling_size_MHz": 2.05, "highest_NQR_line_MHz": 2.02}, "N4": {"Vzz_1e21_V_per_m2": -4.68, "asymmetry": 0.02, "isotope": "14N", "quadrupole_coupling_size_MHz": 2.31, "highest_NQR_line_MHz": 1.74}}}, "ground_state": {"method": "r²SCAN", "program": "dft", "energy_above_hull_meV_per_atom": 135, "magnetic_order": "none"}, "notes_on_the_results": {"notes": ["By Löwdin's projections, Ga1's p orbital along the axis of Vzz holds 0.48 electrons, and the two across it 0.49 each on average; Ga2's p orbital along the axis of Vzz holds 0.47 electrons, and the two across it 0.50 each on average; Ga3's p orbital along the axis of Vzz holds 0.48 electrons, and the two across it 0.49 each on average. These counts move charge from anions to cations, so they compare only between sites with like neighbours, and to about 0.03 electron. In our tests an imbalance of under 0.2 electron followed the gradient poorly.", "Where the asymmetry is near 1, Vzz's sign and axis say little."]}, "run_times": {"this_property": ["r²SCAN single point with electric field gradients (8 atoms, 384 k-points): 17 s on 4 vCPUs (AMD EPYC).", "r²SCAN single point (8 atoms, 384 k-points): 20 s on 4 vCPUs (AMD EPYC).", "Together these used 2.5 vCPU-minutes."]}}